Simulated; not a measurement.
{"formula": "Cu3PSe4", "space_group": "Pmn2_1", "property": "elastic stiffness", "method": {"name": "r²SCAN, from the stresses under strains of about 1% with the atoms relaxed, at 0 K", "program": "dft", "known_error": "In our tests of r²SCAN on semiconductors and insulators without moments, the bulk modulus was typically 6% from the measured one (167 crystals), and the shear modulus 4%, mostly too high (57)."}, "notes": ["The constants are the independent ones, in Voigt's notation, with x along a and y in the plane of a and b.", "The first three moduli are a polycrystal's, as Hill's means of Reuss's and Voigt's bounds, and they give the sound speeds and the Debye temperature. The hydrostatic bulk modulus is a single crystal's, in the limit of zero pressure. The minimum conductivity is Cahill's estimate of what vibrations alone would carry in the same solid fully disordered, at high temperature, and isn't the crystal's.", "An elastically stable crystal can still have unstable vibrations.", "The remaining notes are on the crystal's structure and ground state.", "r²SCAN puts Cu's and Ag's filled d levels too high, so such a compound's gap is typically 0.6 to 1.1 eV too narrow, and can close."], "values": {"bulk_modulus_GPa": 71.7, "shear_modulus_GPa": 31.4, "young_modulus_GPa": 82.2, "poisson_ratio": 0.31, "elastically_stable": true, "elastic_constants_GPa": {"C11": 111, "C12": 55.0, "C13": 40.2, "C22": 114, "C23": 42.7, "C33": 146, "C44": 26.9, "C55": 27.1, "C66": 29.6}, "density_g_per_cm3": 5.47, "hydrostatic_bulk_modulus_GPa": 71.5, "bulk_modulus_bounds_GPa": [71.5, 71.8], "shear_modulus_bounds_GPa": [30.6, 32.2], "universal_anisotropy_index": 0.27, "bulk_over_shear_modulus": 2.28, "young_moduli_along_x_y_z_GPa": [81.3, 82.8, 125], "linear_compressibilities_along_x_y_z_per_TPa": [5.2, 4.75, 4.03], "longitudinal_sound_speed_km_per_s": 4.56, "transverse_sound_speed_km_per_s": 2.4, "mean_sound_speed_km_per_s": 2.68, "debye_temperature_K": 292, "minimum_lattice_thermal_conductivity_W_per_m_K": 0.7}, "structure": {"cell": {"a": 7.675, "b": 6.667, "c": 6.377}, "sites": [["Cu", "2a", 0, 0.1538, 0], ["Cu", "4b", 0.2465, 0.3242, 0.4897], ["P", "2a", 0, 0.8275, 0.4989], ["Se", "2a", 0, 0.1453, 0.6231], ["Se", "2a", 0, 0.8214, 0.1424], ["Se", "4b", 0.2427, 0.6639, 0.6168]], "relaxed_in": "r²SCAN", "starting_structure": "a measured one from the Crystallography Open Database"}, "ground_state": {"method": "r²SCAN", "program": "dft", "energy_above_hull_meV_per_atom": 0, "magnetic_order": "none"}, "run_times": {"this_property": ["r²SCAN relaxation in a fixed cell for the elastic constants, 6 runs (16 atoms, 648 k-points): from 9.1 min (5 steps) to 15 min (7 steps) on 16 vCPUs, summing to 80 min."]}}